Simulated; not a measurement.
{"formula": "Pd2Ag", "space_group": "I4/mmm", "property": "surface energy and work function", "of": {"face": "(0 0 1)", "terminations": ["Ag, with Pd at 2.06 Å beneath it as cut", "Pd, with Pd at 1.96 Å beneath it as cut"]}, "method": {"name": "r²SCAN on a slab", "program": "dft", "known_error": "In our r²SCAN tests, work functions were 0.2 eV too low on average and up to 0.7 (37 faces of 16 crystals), and five elements' mean surface energies within 21% of measurement; compounds' are untested."}, "notes": ["The surface stress is rough: in our test on one face of a metal, it went from 0.8 to 1.9 N/m with the mesh and the thickness.", "The cut breaks 51.9 Pd–Ag (2.85 Å) bonds per nm², for the two new faces together.", "The slab's two sides differ, so its energy and stress are their means, and any pair of numbers is in the order of the terminations.", "The slab is bare and stoichiometric. A learned potential (PET-OMat) chose its cut and starting positions, from which r²SCAN relaxed it, with its middle held. A reconstruction may have been missed, and no other thickness was tried."], "values": {"mean_surface_energy_J_per_m2": 1.44, "work_function_eV": [4.36, 5.11], "mean_tensile_surface_stress_averaged_over_directions_N_per_m": 1.4, "outer_atoms_move_out_from_slab_middle_A": [{"Ag": -0.04}, {"Pd": -0.04}]}, "structure": {"cell": {"a": 2.775, "c": 12.18}, "sites": [["Pd", "4e", 0, 0, 0.3306], ["Ag", "2a", 0, 0, 0]], "relaxed_in": "r²SCAN", "starting_structure": "a calculated one from the Alexandria database", "slab": {"atoms": 9, "thickness_A": 18.3, "surface_cell": {"a": 2.78, "b": 2.78, "gamma": 90.0}}}, "ground_state": {"method": "r²SCAN", "program": "dft", "energy_above_hull_meV_per_atom": 12, "magnetic_order": "none"}, "run_times": {"this_property": ["The learned potential PET-OMat, first guess at the structure, which DFT may not use (3 atoms): 8 s on 4 vCPUs (AMD EPYC).", "The learned potential PET-OMat, screening and relaxations of candidate slabs, 3 runs (at most 112 atoms): from 19 s (1 face) to 66 s (13 faces) on 16 vCPUs, summing to 1.9 min.", "r²SCAN relaxation in a fixed cell, 3 runs (cell with vacuum): from 36 s (21 atoms, 65 k-points, 4 steps) to 73 s (36 atoms, 39 k-points, 3 steps) on 16 vCPUs (Intel Xeon), summing to 2.6 min.", "r²SCAN relaxation in a fixed cell (9 atoms, 169 k-points, cell with vacuum, 4 steps): 63 s on 4 vCPUs (Intel Xeon).", "r²SCAN single point, 3 runs (cell with vacuum): from 60 s (18 atoms, 180 k-points) to 1.8 min (36 atoms, 100 k-points) on 16 vCPUs (Intel Xeon), summing to 4.4 min.", "r²SCAN single point, 5 runs: from 79 s (3 atoms, 4,400 k-points) to 2.5 min (3 atoms, 4,640 k-points) on 4 vCPUs (Intel Xeon), summing to 9.1 min.", "Together these used 3.1 vCPU-hours.", "These runs were for 4 cuts of its faces together."]}}